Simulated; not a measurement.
{"formula": "SrLaAgS3", "space_group": "Pnma", "property": "effective masses", "method": {"name": "r²SCAN+rVV10 without spin–orbit coupling or phonons, as the bare bands' conductivity masses, averaged over each edge's carriers at 300 K", "program": "The DFT code and BoltzTraP2 26.3.1", "known_error": "In our tests against HSE06 with spin–orbit coupling, r²SCAN's mean masses were 8% off for the electrons of 12 semiconductors and 13% off for the holes of nine, which were mostly too light."}, "notes": ["A carrier's mass is the harmonic mean over directions.", "The distance to the next band is the least at one k-point, among the states within 0.1 eV of the edge.", "The remaining notes are on the crystal's structure and ground state.", "r²SCAN+rVV10 puts Cu's and Ag's filled d levels too high, so such a compound's gap is typically 0.6 to 1.1 eV too narrow, and can close."], "structure": {"cell": {"a": 13.469, "b": 4.126, "c": 10.883}, "sites": [["Ag", "4c", 0.0014, 0.25, 0.0878], ["Sr", "4c", 0.2717, 0.25, 0.5395], ["La", "4c", 0.4837, 0.25, 0.827], ["S", "4c", 0.1161, 0.25, 0.8832], ["S", "4c", 0.1465, 0.25, 0.2379], ["S", "4c", 0.3907, 0.25, 0.0645]], "relaxed_in": "r²SCAN+rVV10", "starting_structure": "a calculated one from the Open Quantum Materials Database"}, "values": {"electron_mass_mₑ": 1.0, "electron_masses_by_direction_mₑ": {"along b": 0.47, "along a": 1.4, "along c": 6.8}, "electron_density_of_states_mass_mₑ": 1.6, "effective_density_of_conduction_states_at_300_K_per_cm3": 5e+19, "conduction_bottom_at": "Γ", "distance_to_the_next_conduction_band_eV": 0.0, "hole_mass_mₑ": 1.3, "hole_masses_by_direction_mₑ": {"along b": 0.5, "along a": 6.4, "along c": 7.0}, "hole_density_of_states_mass_mₑ": 2.0, "effective_density_of_valence_states_at_300_K_per_cm3": 7e+19, "valence_top_at": "Γ", "distance_to_the_next_valence_band_eV": 0.0}, "ground_state": {"method": "r²SCAN+rVV10", "program": "dft", "energy_above_hull_meV_per_atom": 70, "magnetic_order": "none"}, "run_times": {"this_property": ["r²SCAN+rVV10 single point with band energies, 6 runs (24 atoms, 20 k-points): from 8 s (bands at 27 k-points) to 77 s (bands at 320 k-points) on 16 vCPUs, summing to 2.9 min.", "BoltzTraP2, band interpolation and Boltzmann transport (24 atoms, 8 bands, 244 irreducible k-points): 6 s on 4 vCPUs (AMD EPYC).", "Together these used 47 vCPU-minutes."]}}